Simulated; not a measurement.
{"formula": "KAmO2(CO3)", "space_group": "P6_3/mmc", "property": "effective masses", "method": {"name": "r²SCAN without spin–orbit coupling or phonons, as the bare bands' conductivity masses, averaged over each edge's carriers at 300 K", "program": "The DFT code and BoltzTraP2 26.3.1", "known_error": "We have no test on magnets or on bands as narrow as its electrons', whose masses depend strongly on the functional, and whose real carriers often hop as small polarons."}, "notes": ["A carrier's mass is the harmonic mean over directions.", "The distance to the next band is the least at one k-point, among the states within 0.1 eV of the edge.", "The masses are averaged over magnetic domains.", "The moments are held in their order, which a real crystal may have lost at 300 K. Another order, even of nearly the same energy, can halve or double a heavy mass.", "Values are capped at 50 mₑ. A heavier mass is only rough, and the interpolation's noise can make it far too light.", "In reality an actinide's 5f bands are much changed by spin–orbit coupling and by correlation, which are left out, so the figures for any edge that is made of them are only a rough guide.", "The remaining notes are on the crystal's structure and ground state.", "Nearly all the compounds of Am from which the hull is built are copies of like elements' compounds, so a missing competing phase is likelier than usual.", "A partly filled 5f shell has several states in r²SCAN, and a calculation can end in one that is up to 0.1 eV per atom above the lowest, with another gap and another ranking of the magnetic orders. In our tests against measurement, r²SCAN bound trivalent americium too weakly, by about 0.8 eV for each Am atom, and tetravalent by 0.4. So it can make americium divalent where it really isn't.", "r²SCAN puts the filled 5f levels of americium too high and the empty ones too low, so the real gap may be much wider than r²SCAN's, as it was by 1.5 to 2 eV in our tests of three dioxides.", "The ground state's two gaps alone don't show whether spin–orbit coupling has inverted the bands.", "r²SCAN can choose the wrong magnetic order, or give one to a crystal that really has none."], "caution": "Some of these results are doubtful; see the notes after them.", "structure": {"cell": {"a": 5.13, "c": 9.795}, "sites": [["K", "2a", 0, 0, 0], ["Am", "2c", "1/3", "2/3", 0.25], ["C", "2d", "1/3", "2/3", 0.75], ["O", "4f", "1/3", "2/3", 0.0666], ["O", "6h", 0.8113, 0.6226, 0.25]], "relaxed_in": "r²SCAN", "starting_structure": "a guess, made by putting other elements into another crystal's structure, with its cell estimated from like compounds, by learned potentials and a fit to DFT's volumes"}, "values": {"electron_mass_mₑ": 19, "electron_masses_by_direction_mₑ": {"in the ab plane": 13, "along c": "over 50"}, "electron_density_of_states_mass_mₑ": 19, "effective_density_of_conduction_states_at_300_K_per_cm3": 2.1e+21, "conduction_bottom_at": "M", "distance_to_the_next_conduction_band_of_its_spin_eV": 0.01, "hole_mass_mₑ": 1.8, "hole_masses_by_direction_mₑ": {"in the ab plane": 1.2, "along c": "over 50"}, "hole_density_of_states_mass_mₑ": 3.0, "effective_density_of_valence_states_at_300_K_per_cm3": 1.3e+20, "valence_top_at": "A", "distance_to_the_next_valence_band_of_its_spin_eV": 0.9}, "ground_state": {"method": "r²SCAN", "program": "dft", "energy_above_hull_meV_per_atom": 20, "magnetic_order": "antiferromagnetic", "kind_of_order_is_decided_in_this_method": false}, "notes_on_the_results": {"notes": ["Electrons, whose edge lies at M: 12.8 mₑ in the ab plane and 270 along c, with a harmonic mean of 18.7. Their density-of-states mass, with all bands and valleys, is 19.2 mₑ. At the edge's own wavevector, the next band of its spin lies 0.21 eV higher. Among the states within 0.1 eV of the edge, that vertical distance falls to about 0.01 eV.", "Holes, whose edge lies at A: 1.22 mₑ in the ab plane and 3200 along c, with a harmonic mean of 1.83. Their density-of-states mass, with all bands and valleys, is 2.97 mₑ. At the edge's own wavevector, the next band of its spin lies 1.00 eV lower. Among the states within 0.1 eV of the edge, that vertical distance falls to about 0.90 eV.", "The gap of these bands, 0.25 eV, is well under HSE06's, 2.40, so their edges may be other states than the real ones, or have other shapes.", "The remaining notes are on the crystal's structure and ground state.", "The ground state's moments on americium are the spins alone, without the orbital moments that spin–orbit coupling brings. The real moments on americium, and their order, may be quite different, or they may vanish.", "The magnetic order is undecided, since the lowest states are too close to rank with confidence.", "The gap depends on the order: in r²SCAN and on the same k-points, another state, with a net moment of 4.0 μB per formula unit, has a gap that is 0.13 eV narrower.", "A distortion to a lower symmetry strains the crystal by up to 0.8% and shifts atoms by up to 0.02 Å, which is averaged out in the structure that is given."]}, "run_times": {"this_property": ["r²SCAN single point with band energies, 5 runs (16 atoms, 180 k-points, spin-polarised): from 81 s (bands at 78 k-points) to 2.7 min (bands at 92 k-points) on 16 vCPUs (Intel Xeon), summing to 11 min.", "BoltzTraP2, band interpolation and Boltzmann transport (16 atoms, 6 bands, 319 irreducible k-points): 5 s on 4 vCPUs (AMD EPYC).", "Together these used 3.0 vCPU-hours."]}}